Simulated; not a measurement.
{"material": "amorphous Si₀.₇Sc₀.₃O₁.₈₅ on GaN", "family": "amorphous insulators on GaN and silicon carbide", "design": {"channel": "GaN", "host": "Si", "guest": "Sc", "share": 0.3, "nitrogen": 0}, "what": "one periodic stack of amorphous Si₀.₇Sc₀.₃O₁.₈₅ and GaN(0001), with two interfaces", "formula": "Ga120Sc12H18N120O83Si28", "method": "Quenched from the melt with the learned potential PET-MAD, and partly relaxed in r²SCAN with the channel's inner planes held. The barriers use this stack's line-up, HSE06 edges for the channel, and dielectric-dependent PBE0 edges for the vibrating glass. The channel is two mirrored halves, whose backs are capped with hydrogen and face each other across a gap.", "check_against_measurements": {"summary": "Barriers for holes were compared with 18 photoemission values from three groups, mostly of simple oxides on GaN. A change of insulator within one group's values was 0.63 eV off, against 1.03 eV for predicting no change, but among the metal oxides alone it was hardly better than predicting no change. Barriers for electrons failed the same check (1.6 eV off, no better than no change), and oxynitrides, the interface's own dipole and the other properties are unchecked.", "properties": {"barrier for holes": {"bar": "missed, with an error in a change of 0.63 eV, where 0.5 was allowed and predicting no change gives 1.03", "least_change_taken_as_resolved": "0.65 eV"}}, "failed": {"barrier for electrons": "an error in a change of 1.63 eV, against a bar of 0.50 and 1.60 for predicting no change"}}, "known_limit": "Against 12 measured cases on GaN and SiC, ten of this method's conduction edges were within about 0.8 eV, as often high as low. MgO's was about 3 eV too low, and that of an oxide of Al and Ti 1.5 eV too high. So a change in the barrier for electrons between insulators was no better than predicting none.", "caveats": ["By our own rule, a cell is partly crystallised if its cations' strongest Bragg peak is over half a perfect crystal's. Glassy ones have 0.15 to 0.4 of it, and some lie between.", "The hybrid's gaps of these glasses can miss those of real films by about 2 eV either way. Silica's is 9.9 eV against a measured 8.9 (Afanas'ev and Stesmans, 2000), and MgO's barriers on GaN are 2.3 eV for holes and 0.1 for electrons, against a measured 1.2 and 2.8 (Supardan and colleagues, 2019)."], "against_photoemission": "This very pair wasn't compared. In the check's SiO₂ on GaN, the barrier for holes is within 0.1 eV of the median of 2 series of measurements (whose values span 1.2 eV). This design may miss by another amount.", "quench_ps": 13.8, "partly_crystallised": false, "strongest_bragg_peak_of_the_cations": 0.265, "barriers_ev": {"electrons": 4.144, "holes": 0.958}, "r2scan_gap_at_one_k_point_ev": 1.556, "largest_force_left_ev_angstrom": 0.104, "structure_from_learned_potential": {"lattice_angstrom": [[9.567, 5.524, 0.0], [-9.567, 5.524, 0.0], [0.0, 0.0, 48.26]], "sites_fractional": [["Ga", 0.9932, 0.4932, 0.5804], ["Ga", 0.1565, 0.8225, 0.5805], ["Ga", 0.996, 0.9944, 0.5789], ["Ga", 0.1666, 0.3323, 0.5801], ["Ga", 0.3301, 0.6711, 0.5827], ["Ga", 0.3252, 0.1644, 0.5764], ["Ga", 0.4961, 0.4952, 0.5803], ["Ga", 0.6635, 0.821, 0.5832], ["Ga", 0.4908, 0.9945, 0.5814], ["Ga", 0.6555, 0.3245, 0.5836], ["Ga", 0.8291, 0.6609, 0.5799], ["Ga", 0.8364, 0.1602, 0.5845], ["N", 0.1614, 0.6577, 0.567], ["N", 0.3259, 0.9928, 0.5677], ["N", 0.1603, 0.1654, 0.5658], ["N", 0.3309, 0.5024, 0.5691], ["N", 0.5016, 0.8338, 0.5691], ["N", 0.498, 0.3308, 0.5669], ["N", 0.6624, 0.6587, 0.567], ["N", 0.8246, 0.9931, 0.569], ["N", 0.666, 0.1603, 0.5714], ["N", 0.823, 0.4874, 0.5679], ["N", 0.9952, 0.8293, 0.5667], ["N", 0.9957, 0.3267, 0.569], ["Ga", 0.1664, 0.6652, 0.5273], ["Ga", 0.3323, 0.998, 0.5271], ["Ga", 0.1654, 0.1667, 0.5262], ["Ga", 0.3331, 0.5011, 0.5279], ["Ga", 0.5008, 0.8333, 0.5282], ["Ga", 0.5016, 0.3345, 0.5269], ["Ga", 0.6666, 0.6662, 0.5272], ["Ga", 0.8311, 0.9991, 0.5281], ["Ga", 0.6674, 0.1663, 0.5288], ["Ga", 0.8316, 0.498, 0.5277], ["Ga", 0.9996, 0.8327, 0.5269], ["Ga", 0.999, 0.3323, 0.5279], ["N", 0.0, 0.5, 0.5143], ["N", 0.1667, 0.8333, 0.5143], ["N", 0.0, 0.0, 0.5143], ["N", 0.1667, 0.3333, 0.5143], ["N", 0.3333, 0.6667, 0.5143], ["N", 0.3333, 0.1667, 0.5143], ["N", 0.5, 0.5, 0.5143], ["N", 0.6667, 0.8333, 0.5143], ["N", 0.5, 0.0, 0.5143], ["N", 0.6667, 0.3333, 0.5143], ["N", 0.8333, 0.6667, 0.5143], ["N", 0.8333, 0.1667, 0.5143], ["Ga", 0.0, 0.5, 0.4738], ["Ga", 0.1667, 0.8333, 0.4738], ["Ga", 0.0, 0.0, 0.4738], ["Ga", 0.1667, 0.3333, 0.4738], ["Ga", 0.3333, 0.6667, 0.4738], ["Ga", 0.3333, 0.1667, 0.4738], ["Ga", 0.5, 0.5, 0.4738], ["Ga", 0.6667, 0.8333, 0.4738], ["Ga", 0.5, 0.0, 0.4738], ["Ga", 0.6667, 0.3333, 0.4738], ["Ga", 0.8333, 0.6667, 0.4738], ["Ga", 0.8333, 0.1667, 0.4738], ["N", 0.1667, 0.6667, 0.4605], ["N", 0.3333, 1.0, 0.4605], ["N", 0.1667, 0.1667, 0.4605], ["N", 0.3333, 0.5, 0.4605], ["N", 0.5, 0.8333, 0.4605], ["N", 0.5, 0.3333, 0.4605], ["N", 0.6667, 0.6667, 0.4605], ["N", 0.8333, 1.0, 0.4605], ["N", 0.6667, 0.1667, 0.4605], ["N", 0.8333, 0.5, 0.4605], ["N", 0.0, 0.8333, 0.4605], ["N", 1.0, 0.3333, 0.4605], ["Ga", 0.1667, 0.6667, 0.4199], ["Ga", 0.3333, 1.0, 0.4199], ["Ga", 0.1667, 0.1667, 0.4199], ["Ga", 0.3333, 0.5, 0.4199], ["Ga", 0.5, 0.8333, 0.4199], ["Ga", 0.5, 0.3333, 0.4199], ["Ga", 0.6667, 0.6667, 0.4199], ["Ga", 0.8333, 1.0, 0.4199], ["Ga", 0.6667, 0.1667, 0.4199], ["Ga", 0.8333, 0.5, 0.4199], ["Ga", 0.0, 0.8333, 0.4199], ["Ga", 1.0, 0.3333, 0.4199], ["N", 0.0, 0.5, 0.4067], ["N", 0.1667, 0.8333, 0.4067], ["N", 0.0, 0.0, 0.4067], ["N", 0.1667, 0.3333, 0.4067], ["N", 0.3333, 0.6667, 0.4067], ["N", 0.3333, 0.1667, 0.4067], ["N", 0.5, 0.5, 0.4067], ["N", 0.6667, 0.8333, 0.4067], ["N", 0.5, 0.0, 0.4067], ["N", 0.6667, 0.3333, 0.4067], ["N", 0.8333, 0.6667, 0.4067], ["N", 0.8333, 0.1667, 0.4067], ["Ga", 0.0, 0.5, 0.3661], ["Ga", 0.1667, 0.8333, 0.3661], ["Ga", 0.0, 0.0, 0.3661], ["Ga", 0.1667, 0.3333, 0.3661], ["Ga", 0.3333, 0.6667, 0.3661], ["Ga", 0.3333, 0.1667, 0.3661], ["Ga", 0.5, 0.5, 0.3661], ["Ga", 0.6667, 0.8333, 0.3661], ["Ga", 0.5, 0.0, 0.3661], ["Ga", 0.6667, 0.3333, 0.3661], ["Ga", 0.8333, 0.6667, 0.3661], ["Ga", 0.8333, 0.1667, 0.3661], ["N", 0.1667, 0.6667, 0.3529], ["N", 0.3333, 1.0, 0.3529], ["N", 0.1667, 0.1667, 0.3529], ["N", 0.3333, 0.5, 0.3529], ["N", 0.5, 0.8333, 0.3529], ["N", 0.5, 0.3333, 0.3529], ["N", 0.6667, 0.6667, 0.3529], ["N", 0.8333, 1.0, 0.3529], ["N", 0.6667, 0.1667, 0.3529], ["N", 0.8333, 0.5, 0.3529], ["N", 0.0, 0.8333, 0.3529], ["N", 1.0, 0.3333, 0.3529], ["H", 0.3333, 1.0, 0.3317], ["H", 0.1667, 0.1667, 0.3317], ["H", 0.3333, 0.5, 0.3317], ["H", 0.5, 0.8333, 0.3317], ["H", 0.6667, 0.6667, 0.3317], ["H", 0.6667, 0.1667, 0.3317], ["H", 0.8333, 0.5, 0.3317], ["H", 0.0, 0.8333, 0.3317], ["H", 1.0, 0.3333, 0.3317], ["Ga", 0.002, 0.5025, 0.0007], ["Ga", 0.1845, 0.8417, 0.9986], ["Ga", 0.9968, 0.9978, 0.9973], ["Ga", 0.1617, 0.3309, 0.9997], ["Ga", 0.3339, 0.6677, 0.9996], ["Ga", 0.3362, 0.1733, 0.9995], ["Ga", 0.498, 0.5044, 0.0063], ["Ga", 0.6627, 0.8348, 0.9992], ["Ga", 0.5054, 0.0097, 0.002], ["Ga", 0.671, 0.3405, 0.0019], ["Ga", 0.8365, 0.6703, 0.0003], ["Ga", 0.8378, 0.1729, 0.0018], ["N", 0.1707, 0.6702, 0.013], ["N", 0.3402, 0.0112, 0.0142], ["N", 0.1633, 0.1639, 0.012], ["N", 0.3276, 0.496, 0.0143], ["N", 0.5007, 0.8387, 0.0128], ["N", 0.5027, 0.3395, 0.014], ["N", 0.6655, 0.6717, 0.014], ["N", 0.8308, 0.0003, 0.0124], ["N", 0.6716, 0.1724, 0.0149], ["N", 0.8375, 0.5069, 0.0139], ["N", 0.0105, 0.8372, 0.0114], ["N", 0.0007, 0.3359, 0.0151], ["Ga", 0.1672, 0.6674, 0.0535], ["Ga", 0.3337, 0.0012, 0.0541], ["Ga", 0.1657, 0.1658, 0.0529], ["Ga", 0.3307, 0.499, 0.0546], ["Ga", 0.5004, 0.8339, 0.0537], ["Ga", 0.4999, 0.3325, 0.0547], ["Ga", 0.6678, 0.6685, 0.0546], ["Ga", 0.8334, 0.0, 0.0534], ["Ga", 0.6676, 0.1671, 0.0547], ["Ga", 0.8345, 0.5012, 0.0541], ["Ga", 0.0027, 0.8348, 0.0527], ["Ga", 0.0003, 0.3338, 0.0545], ["N", 0.0, 0.5, 0.0671], ["N", 0.1667, 0.8333, 0.0671], ["N", 0.0, 0.0, 0.0671], ["N", 0.1667, 0.3333, 0.0671], ["N", 0.3333, 0.6667, 0.0671], ["N", 0.3333, 0.1667, 0.0671], ["N", 0.5, 0.5, 0.0671], ["N", 0.6667, 0.8333, 0.0671], ["N", 0.5, 0.0, 0.0671], ["N", 0.6667, 0.3333, 0.0671], ["N", 0.8333, 0.6667, 0.0671], ["N", 0.8333, 0.1667, 0.0671], ["Ga", 0.0, 0.5, 0.1076], ["Ga", 0.1667, 0.8333, 0.1076], ["Ga", 0.0, 0.0, 0.1076], ["Ga", 0.1667, 0.3333, 0.1076], ["Ga", 0.3333, 0.6667, 0.1076], ["Ga", 0.3333, 0.1667, 0.1076], ["Ga", 0.5, 0.5, 0.1076], ["Ga", 0.6667, 0.8333, 0.1076], ["Ga", 0.5, 0.0, 0.1076], ["Ga", 0.6667, 0.3333, 0.1076], ["Ga", 0.8333, 0.6667, 0.1076], ["Ga", 0.8333, 0.1667, 0.1076], ["N", 0.1667, 0.6667, 0.1209], ["N", 0.3333, 1.0, 0.1209], ["N", 0.1667, 0.1667, 0.1209], ["N", 0.3333, 0.5, 0.1209], ["N", 0.5, 0.8333, 0.1209], ["N", 0.5, 0.3333, 0.1209], ["N", 0.6667, 0.6667, 0.1209], ["N", 0.8333, 1.0, 0.1209], ["N", 0.6667, 0.1667, 0.1209], ["N", 0.8333, 0.5, 0.1209], ["N", 0.0, 0.8333, 0.1209], ["N", 1.0, 0.3333, 0.1209], ["Ga", 0.1667, 0.6667, 0.1615], ["Ga", 0.3333, 1.0, 0.1615], ["Ga", 0.1667, 0.1667, 0.1615], ["Ga", 0.3333, 0.5, 0.1615], ["Ga", 0.5, 0.8333, 0.1615], ["Ga", 0.5, 0.3333, 0.1615], ["Ga", 0.6667, 0.6667, 0.1615], ["Ga", 0.8333, 1.0, 0.1615], ["Ga", 0.6667, 0.1667, 0.1615], ["Ga", 0.8333, 0.5, 0.1615], ["Ga", 0.0, 0.8333, 0.1615], ["Ga", 1.0, 0.3333, 0.1615], ["N", 0.0, 0.5, 0.1747], ["N", 0.1667, 0.8333, 0.1747], ["N", 0.0, 0.0, 0.1747], ["N", 0.1667, 0.3333, 0.1747], ["N", 0.3333, 0.6667, 0.1747], ["N", 0.3333, 0.1667, 0.1747], ["N", 0.5, 0.5, 0.1747], ["N", 0.6667, 0.8333, 0.1747], ["N", 0.5, 0.0, 0.1747], ["N", 0.6667, 0.3333, 0.1747], ["N", 0.8333, 0.6667, 0.1747], ["N", 0.8333, 0.1667, 0.1747], ["Ga", 0.0, 0.5, 0.2153], ["Ga", 0.1667, 0.8333, 0.2153], ["Ga", 0.0, 0.0, 0.2153], ["Ga", 0.1667, 0.3333, 0.2153], ["Ga", 0.3333, 0.6667, 0.2153], ["Ga", 0.3333, 0.1667, 0.2153], ["Ga", 0.5, 0.5, 0.2153], ["Ga", 0.6667, 0.8333, 0.2153], ["Ga", 0.5, 0.0, 0.2153], ["Ga", 0.6667, 0.3333, 0.2153], ["Ga", 0.8333, 0.6667, 0.2153], ["Ga", 0.8333, 0.1667, 0.2153], ["N", 0.1667, 0.6667, 0.2285], ["N", 0.3333, 1.0, 0.2285], ["N", 0.1667, 0.1667, 0.2285], ["N", 0.3333, 0.5, 0.2285], ["N", 0.5, 0.8333, 0.2285], ["N", 0.5, 0.3333, 0.2285], ["N", 0.6667, 0.6667, 0.2285], ["N", 0.8333, 1.0, 0.2285], ["N", 0.6667, 0.1667, 0.2285], ["N", 0.8333, 0.5, 0.2285], ["N", 0.0, 0.8333, 0.2285], ["N", 1.0, 0.3333, 0.2285], ["H", 0.3333, 1.0, 0.2497], ["H", 0.1667, 0.1667, 0.2497], ["H", 0.3333, 0.5, 0.2497], ["H", 0.5, 0.8333, 0.2497], ["H", 0.6667, 0.6667, 0.2497], ["H", 0.6667, 0.1667, 0.2497], ["H", 0.8333, 0.5, 0.2497], ["H", 0.0, 0.8333, 0.2497], ["H", 1.0, 0.3333, 0.2497], ["O", 0.8, 0.2992, 0.8162], ["O", 0.966, 0.4895, 0.619], ["Si", 0.1595, 0.0937, 0.832], ["O", 0.0497, 0.4599, 0.7816], ["O", 0.3069, 0.3755, 0.6859], ["Si", 0.2733, 0.3819, 0.7179], ["Si", 0.129, 0.5514, 0.8097], ["O", 0.1965, 0.7077, 0.7951], ["O", 0.8462, 0.6455, 0.6168], ["O", 0.407, 0.4523, 0.7367], ["Si", 0.8094, 0.8128, 0.949], ["O", 0.1948, 0.0184, 0.7018], ["O", 0.6992, 0.7587, 0.7313], ["O", 0.8141, 0.7925, 0.9164], ["Si", 0.0314, 0.1589, 0.631], ["Si", 0.9243, 0.7388, 0.9043], ["Sc", 0.5259, 0.6425, 0.7511], ["Si", 0.4404, 0.1556, 0.631], ["O", 0.9532, 0.1257, 0.8972], ["O", 0.1042, 0.9128, 0.6562], ["O", 0.1633, 0.3116, 0.6194], ["O", 0.2882, 0.8634, 0.9663], ["O", 0.5947, 0.5993, 0.7832], ["O", 0.2719, 0.2185, 0.9127], ["O", 0.668, 0.5703, 0.6587], ["O", 0.1647, 0.2171, 0.7309], ["Sc", 0.7811, 0.5392, 0.6842], ["O", 0.9273, 0.9967, 0.7118], ["Si", 0.7643, 0.5935, 0.8575], ["O", 0.8599, 0.7891, 0.783], ["O", 0.744, 0.3539, 0.6754], ["O", 0.3663, 0.1634, 0.6609], ["Si", 0.5947, 0.6278, 0.638], ["O", 0.177, 0.4576, 0.7227], ["Si", 0.3811, 0.8467, 0.6415], ["O", 0.2747, 0.8125, 0.6662], ["O", 0.1317, 0.3582, 0.8689], ["O", 0.4223, 0.9986, 0.6231], ["O", 0.4833, 0.6413, 0.6585], ["O", 0.071, 0.8694, 0.9125], ["O", 0.4832, 0.4883, 0.6192], ["Si", 0.3978, 0.8173, 0.7257], ["O", 0.2685, 0.046, 0.8209], ["Si", 0.8721, 0.3873, 0.8432], ["Sc", 0.8699, 0.3404, 0.6516], ["Sc", 0.8253, 0.3681, 0.7778], ["O", 0.3941, 0.0383, 0.7662], ["O", 0.8999, 0.7276, 0.8704], ["O", 0.3594, 0.1997, 0.963], ["O", 0.8918, 0.7463, 0.7006], ["Si", 0.407, 0.9452, 0.9433], ["O", 0.8786, 0.298, 0.8693], ["O", 0.3909, 0.6415, 0.9664], ["Si", 0.6948, 0.2065, 0.9499], ["Si", 0.7456, 0.6305, 0.7932], ["O", 0.9346, 0.2317, 0.729], ["O", 0.2388, 0.5089, 0.822], ["O", 0.9703, 0.6204, 0.6627], ["O", 0.798, 0.6786, 0.9646], ["Si", 0.9918, 0.2782, 0.8879], ["O", 0.3818, 0.7178, 0.7526], ["O", 0.5574, 0.0518, 0.9625], ["O", 0.6811, 0.328, 0.9651], ["O", 0.0169, 0.0052, 0.8135], ["Si", 0.9828, 0.9475, 0.7825], ["Si", 0.0072, 0.3827, 0.7128], ["Sc", 0.0849, 0.0528, 0.9013], ["Si", 0.8087, 0.8317, 0.7067], ["O", 0.8935, 0.1811, 0.6259], ["O", 0.7052, 0.2253, 0.9178], ["O", 0.1211, 0.1591, 0.6594], ["O", 0.0015, 0.3591, 0.6801], ["O", 0.3912, 0.4598, 0.8589], ["O", 0.0164, 0.4872, 0.9638], ["O", 0.4573, 0.7521, 0.7029], ["Si", 0.9875, 0.1214, 0.7339], ["O", 0.6568, 0.8139, 0.9577], ["O", 0.8423, 0.2113, 0.9619], ["O", 0.5273, 0.3376, 0.9186], ["O", 0.1229, 0.9551, 0.768], ["O", 0.0003, 0.02, 0.6157], ["O", 0.0154, 0.3673, 0.9169], ["Si", 0.5279, 0.1174, 0.7442], ["O", 0.7957, 0.5254, 0.7819], ["O", 0.3324, 0.1875, 0.6139], ["O", 0.9507, 0.0534, 0.7643], ["O", 0.1281, 0.0556, 0.8635], ["Sc", 0.2739, 0.099, 0.7386], ["O", 0.8775, 0.5827, 0.9149], ["Si", 0.5525, 0.7895, 0.6753], ["O", 0.3506, 0.7301, 0.6185], ["Sc", 0.1117, 0.7968, 0.6871], ["O", 0.6442, 0.5313, 0.881], ["O", 0.5994, 0.2645, 0.6212], ["O", 0.2332, 0.7797, 0.7233], ["Sc", 0.7237, 0.4067, 0.9029], ["O", 0.9725, 0.4932, 0.7275], ["O", 0.7827, 0.4518, 0.8583], ["Sc", 0.4517, 0.4553, 0.8961], ["Si", 0.2443, 0.396, 0.8438], ["O", 0.1223, 0.7661, 0.6162], ["O", 0.7391, 0.6272, 0.8269], ["O", 0.0198, 0.5262, 0.8344], ["Sc", 0.2531, 0.9184, 0.7932], ["O", 0.1158, 0.3085, 0.9631], ["O", 0.4869, 0.6201, 0.9184], ["O", 0.3901, 0.054, 0.924], ["O", 0.2099, 0.2578, 0.8258], ["Sc", 0.3263, 0.3485, 0.6473], ["Si", 0.1914, 0.0607, 0.6697], ["Si", 0.3866, 0.2008, 0.9302], ["O", 0.716, 0.8429, 0.6809], ["Sc", 0.1586, 0.6076, 0.7517], ["O", 0.5353, 0.8995, 0.6558], ["Si", 0.4906, 0.7245, 0.9408], ["Si", 0.9806, 0.6438, 0.6292], ["O", 0.6775, 0.2131, 0.7569], ["Si", 0.0093, 0.3518, 0.9498], ["O", 0.4546, 0.8425, 0.9292], ["O", 0.4649, 0.1965, 0.7259], ["O", 0.9362, 0.9582, 0.9612], ["O", 0.6683, 0.7654, 0.6188], ["O", 0.5146, 0.9805, 0.7275]]}, "structure_after_r2scan": {"lattice_angstrom": [[9.567, 5.524, 0.0], [-9.567, 5.524, 0.0], [0.0, 0.0, 48.26]], "sites_fractional": [["Ga", 0.9954, 0.4947, 0.5804], ["Ga", 0.1591, 0.8245, 0.5805], ["Ga", 0.9985, 0.9959, 0.5794], ["Ga", 0.1693, 0.3338, 0.5804], ["Ga", 0.3323, 0.6725, 0.5827], ["Ga", 0.3269, 0.1645, 0.5769], ["Ga", 0.4984, 0.4956, 0.5804], ["Ga", 0.6658, 0.8217, 0.5833], ["Ga", 0.4935, 0.9956, 0.5819], ["Ga", 0.6572, 0.3257, 0.5836], ["Ga", 0.8314, 0.6619, 0.5803], ["Ga", 0.8392, 0.1618, 0.5849], ["N", 0.1635, 0.6594, 0.567], ["N", 0.3286, 0.9937, 0.5678], ["N", 0.1626, 0.1667, 0.5659], ["N", 0.3334, 0.5037, 0.5691], ["N", 0.5041, 0.8349, 0.5691], ["N", 0.4991, 0.3311, 0.5668], ["N", 0.6646, 0.6594, 0.567], ["N", 0.8271, 0.9942, 0.5692], ["N", 0.6683, 0.1614, 0.5714], ["N", 0.8249, 0.4886, 0.568], ["N", 0.9971, 0.8306, 0.5668], ["N", 0.9981, 0.328, 0.569], ["Ga", 0.1666, 0.6655, 0.5274], ["Ga", 0.3326, 0.9982, 0.5273], ["Ga", 0.1657, 0.1669, 0.5264], ["Ga", 0.3334, 0.5012, 0.5281], ["Ga", 0.5012, 0.8337, 0.5283], ["Ga", 0.5016, 0.3345, 0.5271], ["Ga", 0.6668, 0.6661, 0.5273], ["Ga", 0.8314, 0.9993, 0.5284], ["Ga", 0.6677, 0.1664, 0.529], ["Ga", 0.8316, 0.4982, 0.5278], ["Ga", 0.9997, 0.833, 0.5271], ["Ga", 0.9993, 0.3324, 0.528], ["N", 0.0, 0.5, 0.5143], ["N", 0.1667, 0.8333, 0.5143], ["N", 0.0, 0.0, 0.5143], ["N", 0.1667, 0.3333, 0.5143], ["N", 0.3333, 0.6667, 0.5143], ["N", 0.3333, 0.1667, 0.5143], ["N", 0.5, 0.5, 0.5143], ["N", 0.6667, 0.8333, 0.5143], ["N", 0.5, 0.0, 0.5143], ["N", 0.6667, 0.3333, 0.5143], ["N", 0.8333, 0.6667, 0.5143], ["N", 0.8333, 0.1667, 0.5143], ["Ga", 0.0, 0.5, 0.4738], ["Ga", 0.1667, 0.8333, 0.4738], ["Ga", 0.0, 0.0, 0.4738], ["Ga", 0.1667, 0.3333, 0.4738], ["Ga", 0.3333, 0.6667, 0.4738], ["Ga", 0.3333, 0.1667, 0.4738], ["Ga", 0.5, 0.5, 0.4738], ["Ga", 0.6667, 0.8333, 0.4738], ["Ga", 0.5, 0.0, 0.4738], ["Ga", 0.6667, 0.3333, 0.4738], ["Ga", 0.8333, 0.6667, 0.4738], ["Ga", 0.8333, 0.1667, 0.4738], ["N", 0.1667, 0.6667, 0.4605], ["N", 0.3333, 1.0, 0.4605], ["N", 0.1667, 0.1667, 0.4605], ["N", 0.3333, 0.5, 0.4605], ["N", 0.5, 0.8333, 0.4605], ["N", 0.5, 0.3333, 0.4605], ["N", 0.6667, 0.6667, 0.4605], ["N", 0.8333, 1.0, 0.4605], ["N", 0.6667, 0.1667, 0.4605], ["N", 0.8333, 0.5, 0.4605], ["N", 0.0, 0.8333, 0.4605], ["N", 1.0, 0.3333, 0.4605], ["Ga", 0.1667, 0.6667, 0.4199], ["Ga", 0.3333, 1.0, 0.4199], ["Ga", 0.1667, 0.1667, 0.4199], ["Ga", 0.3333, 0.5, 0.4199], ["Ga", 0.5, 0.8333, 0.4199], ["Ga", 0.5, 0.3333, 0.4199], ["Ga", 0.6667, 0.6667, 0.4199], ["Ga", 0.8333, 1.0, 0.4199], ["Ga", 0.6667, 0.1667, 0.4199], ["Ga", 0.8333, 0.5, 0.4199], ["Ga", 0.0, 0.8333, 0.4199], ["Ga", 1.0, 0.3333, 0.4199], ["N", 0.0, 0.5, 0.4067], ["N", 0.1667, 0.8333, 0.4067], ["N", 0.0, 0.0, 0.4067], ["N", 0.1667, 0.3333, 0.4067], ["N", 0.3333, 0.6667, 0.4067], ["N", 0.3333, 0.1667, 0.4067], ["N", 0.5, 0.5, 0.4067], ["N", 0.6667, 0.8333, 0.4067], ["N", 0.5, 0.0, 0.4067], ["N", 0.6667, 0.3333, 0.4067], ["N", 0.8333, 0.6667, 0.4067], ["N", 0.8333, 0.1667, 0.4067], ["Ga", 0.0, 0.5, 0.3661], ["Ga", 0.1667, 0.8333, 0.3661], ["Ga", 0.0, 0.0, 0.3661], ["Ga", 0.1667, 0.3333, 0.3661], ["Ga", 0.3333, 0.6667, 0.3661], ["Ga", 0.3333, 0.1667, 0.3661], ["Ga", 0.5, 0.5, 0.3661], ["Ga", 0.6667, 0.8333, 0.3661], ["Ga", 0.5, 0.0, 0.3661], ["Ga", 0.6667, 0.3333, 0.3661], ["Ga", 0.8333, 0.6667, 0.3661], ["Ga", 0.8333, 0.1667, 0.3661], ["N", 0.1667, 0.6667, 0.3529], ["N", 0.3333, 1.0, 0.3529], ["N", 0.1667, 0.1667, 0.3529], ["N", 0.3333, 0.5, 0.3529], ["N", 0.5, 0.8333, 0.3529], ["N", 0.5, 0.3333, 0.3529], ["N", 0.6667, 0.6667, 0.3529], ["N", 0.8333, 1.0, 0.3529], ["N", 0.6667, 0.1667, 0.3529], ["N", 0.8333, 0.5, 0.3529], ["N", 0.0, 0.8333, 0.3529], ["N", 1.0, 0.3333, 0.3529], ["H", 0.3333, 1.0, 0.3317], ["H", 0.1667, 0.1667, 0.3317], ["H", 0.3333, 0.5, 0.3317], ["H", 0.5, 0.8333, 0.3317], ["H", 0.6667, 0.6667, 0.3317], ["H", 0.6667, 0.1667, 0.3317], ["H", 0.8333, 0.5, 0.3317], ["H", 0.0, 0.8333, 0.3317], ["H", 1.0, 0.3333, 0.3317], ["Ga", 0.0025, 0.5026, 0.0001], ["Ga", 0.1845, 0.8418, 0.9984], ["Ga", 0.997, 0.998, 0.9973], ["Ga", 0.1616, 0.3308, 0.9993], ["Ga", 0.3348, 0.668, 0.9994], ["Ga", 0.3361, 0.1734, 0.9995], ["Ga", 0.4985, 0.5049, 0.0054], ["Ga", 0.6631, 0.8352, 0.999], ["Ga", 0.5049, 0.0096, 0.0016], ["Ga", 0.6711, 0.3406, 0.0015], ["Ga", 0.8361, 0.6706, 0.0], ["Ga", 0.8376, 0.1729, 0.0015], ["N", 0.1708, 0.6701, 0.0127], ["N", 0.3404, 0.0113, 0.0141], ["N", 0.1636, 0.1643, 0.012], ["N", 0.3278, 0.4962, 0.014], ["N", 0.5012, 0.8393, 0.0128], ["N", 0.5032, 0.34, 0.0138], ["N", 0.6657, 0.6723, 0.014], ["N", 0.831, 0.001, 0.0124], ["N", 0.6715, 0.1724, 0.0146], ["N", 0.838, 0.5072, 0.0135], ["N", 0.0103, 0.8372, 0.0114], ["N", 0.0006, 0.3358, 0.0149], ["Ga", 0.167, 0.6673, 0.0532], ["Ga", 0.3338, 0.0013, 0.0539], ["Ga", 0.1656, 0.1659, 0.0527], ["Ga", 0.3307, 0.4988, 0.0543], ["Ga", 0.5005, 0.8341, 0.0535], ["Ga", 0.5001, 0.3329, 0.0543], ["Ga", 0.6676, 0.6685, 0.0544], ["Ga", 0.8333, 0.0002, 0.0532], ["Ga", 0.6676, 0.1671, 0.0544], ["Ga", 0.8347, 0.5013, 0.0537], ["Ga", 0.0027, 0.8347, 0.0525], ["Ga", 0.0002, 0.3338, 0.0542], ["N", 0.0, 0.5, 0.0671], ["N", 0.1667, 0.8333, 0.0671], ["N", 0.0, 0.0, 0.0671], ["N", 0.1667, 0.3333, 0.0671], ["N", 0.3333, 0.6667, 0.0671], ["N", 0.3333, 0.1667, 0.0671], ["N", 0.5, 0.5, 0.0671], ["N", 0.6667, 0.8333, 0.0671], ["N", 0.5, 0.0, 0.0671], ["N", 0.6667, 0.3333, 0.0671], ["N", 0.8333, 0.6667, 0.0671], ["N", 0.8333, 0.1667, 0.0671], ["Ga", 0.0, 0.5, 0.1076], ["Ga", 0.1667, 0.8333, 0.1076], ["Ga", 0.0, 0.0, 0.1076], ["Ga", 0.1667, 0.3333, 0.1076], ["Ga", 0.3333, 0.6667, 0.1076], ["Ga", 0.3333, 0.1667, 0.1076], ["Ga", 0.5, 0.5, 0.1076], ["Ga", 0.6667, 0.8333, 0.1076], ["Ga", 0.5, 0.0, 0.1076], ["Ga", 0.6667, 0.3333, 0.1076], ["Ga", 0.8333, 0.6667, 0.1076], ["Ga", 0.8333, 0.1667, 0.1076], ["N", 0.1667, 0.6667, 0.1209], ["N", 0.3333, 1.0, 0.1209], ["N", 0.1667, 0.1667, 0.1209], ["N", 0.3333, 0.5, 0.1209], ["N", 0.5, 0.8333, 0.1209], ["N", 0.5, 0.3333, 0.1209], ["N", 0.6667, 0.6667, 0.1209], ["N", 0.8333, 1.0, 0.1209], ["N", 0.6667, 0.1667, 0.1209], ["N", 0.8333, 0.5, 0.1209], ["N", 0.0, 0.8333, 0.1209], ["N", 1.0, 0.3333, 0.1209], ["Ga", 0.1667, 0.6667, 0.1615], ["Ga", 0.3333, 1.0, 0.1615], ["Ga", 0.1667, 0.1667, 0.1615], ["Ga", 0.3333, 0.5, 0.1615], ["Ga", 0.5, 0.8333, 0.1615], ["Ga", 0.5, 0.3333, 0.1615], ["Ga", 0.6667, 0.6667, 0.1615], ["Ga", 0.8333, 1.0, 0.1615], ["Ga", 0.6667, 0.1667, 0.1615], ["Ga", 0.8333, 0.5, 0.1615], ["Ga", 0.0, 0.8333, 0.1615], ["Ga", 1.0, 0.3333, 0.1615], ["N", 0.0, 0.5, 0.1747], ["N", 0.1667, 0.8333, 0.1747], ["N", 0.0, 0.0, 0.1747], ["N", 0.1667, 0.3333, 0.1747], ["N", 0.3333, 0.6667, 0.1747], ["N", 0.3333, 0.1667, 0.1747], ["N", 0.5, 0.5, 0.1747], ["N", 0.6667, 0.8333, 0.1747], ["N", 0.5, 0.0, 0.1747], ["N", 0.6667, 0.3333, 0.1747], ["N", 0.8333, 0.6667, 0.1747], ["N", 0.8333, 0.1667, 0.1747], ["Ga", 0.0, 0.5, 0.2153], ["Ga", 0.1667, 0.8333, 0.2153], ["Ga", 0.0, 0.0, 0.2153], ["Ga", 0.1667, 0.3333, 0.2153], ["Ga", 0.3333, 0.6667, 0.2153], ["Ga", 0.3333, 0.1667, 0.2153], ["Ga", 0.5, 0.5, 0.2153], ["Ga", 0.6667, 0.8333, 0.2153], ["Ga", 0.5, 0.0, 0.2153], ["Ga", 0.6667, 0.3333, 0.2153], ["Ga", 0.8333, 0.6667, 0.2153], ["Ga", 0.8333, 0.1667, 0.2153], ["N", 0.1667, 0.6667, 0.2285], ["N", 0.3333, 1.0, 0.2285], ["N", 0.1667, 0.1667, 0.2285], ["N", 0.3333, 0.5, 0.2285], ["N", 0.5, 0.8333, 0.2285], ["N", 0.5, 0.3333, 0.2285], ["N", 0.6667, 0.6667, 0.2285], ["N", 0.8333, 1.0, 0.2285], ["N", 0.6667, 0.1667, 0.2285], ["N", 0.8333, 0.5, 0.2285], ["N", 0.0, 0.8333, 0.2285], ["N", 1.0, 0.3333, 0.2285], ["H", 0.3333, 1.0, 0.2497], ["H", 0.1667, 0.1667, 0.2497], ["H", 0.3333, 0.5, 0.2497], ["H", 0.5, 0.8333, 0.2497], ["H", 0.6667, 0.6667, 0.2497], ["H", 0.6667, 0.1667, 0.2497], ["H", 0.8333, 0.5, 0.2497], ["H", 0.0, 0.8333, 0.2497], ["H", 1.0, 0.3333, 0.2497], ["O", 0.7968, 0.3018, 0.8159], ["O", 0.9733, 0.4949, 0.6188], ["Si", 0.1711, 0.1023, 0.8314], ["O", 0.0502, 0.4632, 0.7815], ["O", 0.3172, 0.3818, 0.6872], ["Si", 0.2785, 0.3849, 0.7191], ["Si", 0.1294, 0.5539, 0.8097], ["O", 0.1972, 0.7101, 0.7952], ["O", 0.8515, 0.649, 0.617], ["O", 0.4091, 0.4531, 0.7387], ["Si", 0.8092, 0.8141, 0.9488], ["O", 0.2029, 0.0237, 0.7021], ["O", 0.7049, 0.7598, 0.7313], ["O", 0.814, 0.794, 0.9163], ["Si", 0.0398, 0.1646, 0.6314], ["Si", 0.9234, 0.7392, 0.9043], ["Sc", 0.5307, 0.6471, 0.7516], ["Si", 0.4447, 0.1588, 0.6313], ["O", 0.9542, 0.1234, 0.8961], ["O", 0.1111, 0.9189, 0.6565], ["O", 0.1705, 0.3171, 0.6195], ["O", 0.2884, 0.8641, 0.9661], ["O", 0.6022, 0.6103, 0.7839], ["O", 0.2698, 0.2199, 0.9129], ["O", 0.6743, 0.5724, 0.6589], ["O", 0.1687, 0.2184, 0.7305], ["Sc", 0.789, 0.5424, 0.6844], ["O", 0.9308, 0.9988, 0.7113], ["Si", 0.7662, 0.5929, 0.8575], ["O", 0.8707, 0.7925, 0.7836], ["O", 0.7541, 0.3589, 0.6747], ["O", 0.3743, 0.1685, 0.6613], ["Si", 0.6028, 0.6299, 0.6379], ["O", 0.1823, 0.4602, 0.7235], ["Si", 0.3865, 0.8491, 0.6416], ["O", 0.2802, 0.8157, 0.6661], ["O", 0.1324, 0.3582, 0.8683], ["O", 0.4297, 0.0022, 0.6233], ["O", 0.4878, 0.6404, 0.6581], ["O", 0.0711, 0.8691, 0.9123], ["O", 0.4908, 0.4899, 0.6192], ["Si", 0.4007, 0.818, 0.7252], ["O", 0.2805, 0.0563, 0.8199], ["Si", 0.8717, 0.3863, 0.8431], ["Sc", 0.8841, 0.3488, 0.652], ["Sc", 0.8261, 0.369, 0.7776], ["O", 0.4003, 0.0365, 0.7655], ["O", 0.8987, 0.7294, 0.8705], ["O", 0.3589, 0.2009, 0.9631], ["O", 0.8983, 0.7494, 0.7004], ["Si", 0.406, 0.9462, 0.9429], ["O", 0.8782, 0.2933, 0.8684], ["O", 0.3937, 0.6433, 0.9663], ["Si", 0.6942, 0.2058, 0.9494], ["Si", 0.7517, 0.634, 0.7928], ["O", 0.9396, 0.2333, 0.7289], ["O", 0.2398, 0.5121, 0.8218], ["O", 0.9777, 0.6239, 0.6627], ["O", 0.7957, 0.679, 0.9644], ["Si", 0.992, 0.276, 0.887], ["O", 0.3843, 0.7203, 0.7523], ["O", 0.5565, 0.0523, 0.9621], ["O", 0.6825, 0.328, 0.9647], ["O", 0.0271, 0.013, 0.8133], ["Si", 0.9916, 0.9515, 0.7826], ["Si", 0.014, 0.385, 0.713], ["Sc", 0.0868, 0.0525, 0.9001], ["Si", 0.8138, 0.8329, 0.7067], ["O", 0.9014, 0.1868, 0.626], ["O", 0.703, 0.2238, 0.9174], ["O", 0.1312, 0.1668, 0.6597], ["O", 0.0139, 0.3629, 0.6803], ["O", 0.3935, 0.4687, 0.8591], ["O", 0.0165, 0.4851, 0.9632], ["O", 0.4592, 0.7502, 0.7025], ["Si", 0.9919, 0.1225, 0.7337], ["O", 0.6572, 0.8166, 0.9576], ["O", 0.8414, 0.2101, 0.9614], ["O", 0.5261, 0.3395, 0.9191], ["O", 0.1321, 0.9602, 0.7683], ["O", 0.008, 0.0259, 0.616], ["O", 0.0132, 0.3636, 0.9163], ["Si", 0.5339, 0.117, 0.7436], ["O", 0.7965, 0.5274, 0.7801], ["O", 0.3332, 0.1848, 0.6142], ["O", 0.9561, 0.054, 0.764], ["O", 0.1416, 0.0639, 0.863], ["Sc", 0.2819, 0.1049, 0.7392], ["O", 0.8753, 0.583, 0.9149], ["Si", 0.5562, 0.7881, 0.6753], ["O", 0.3544, 0.7329, 0.6183], ["Sc", 0.1183, 0.8017, 0.6874], ["O", 0.6432, 0.5286, 0.8804], ["O", 0.6021, 0.2691, 0.621], ["O", 0.2364, 0.7806, 0.7227], ["Sc", 0.7218, 0.4064, 0.9028], ["O", 0.9771, 0.495, 0.7271], ["O", 0.7882, 0.454, 0.8592], ["Sc", 0.4528, 0.4578, 0.8959], ["Si", 0.2476, 0.4012, 0.8436], ["O", 0.1278, 0.7723, 0.6163], ["O", 0.7456, 0.6242, 0.8265], ["O", 0.0195, 0.5255, 0.8344], ["Sc", 0.2629, 0.9235, 0.7935], ["O", 0.1152, 0.307, 0.9627], ["O", 0.4905, 0.6234, 0.9183], ["O", 0.3886, 0.0555, 0.9239], ["O", 0.22, 0.266, 0.8254], ["Sc", 0.3336, 0.3587, 0.6486], ["Si", 0.1997, 0.0664, 0.6701], ["Si", 0.3846, 0.2023, 0.9301], ["O", 0.7194, 0.8407, 0.6807], ["Sc", 0.1614, 0.6109, 0.7517], ["O", 0.5403, 0.8983, 0.6555], ["Si", 0.4921, 0.7271, 0.9405], ["Si", 0.9869, 0.6484, 0.6293], ["O", 0.6836, 0.2098, 0.7566], ["Si", 0.0083, 0.3493, 0.9491], ["O", 0.4542, 0.8437, 0.9289], ["O", 0.4719, 0.1993, 0.7262], ["O", 0.9363, 0.9583, 0.9613], ["O", 0.6746, 0.7676, 0.6188], ["O", 0.5184, 0.981, 0.7262]]}, "definitions": "The barrier for holes is the channel's valence edge less the insulator's, and that for electrons is the insulator's conduction edge less the channel's. By our own rule, the glass's valence edge passes over one filled level for every 20 anions, which in oxides usually puts it 0.2 to 0.7 eV under the highest, and with nitrogen can put it further. Its conduction edge passes over up to as many empty levels that are spread over fewer than ten atoms.", "run_times": ["r²SCAN and HSE06 on the channel's crystal (4 atoms): 11 s on 16 vCPUs (Intel Xeon).", "melt, quench and vibrations of the glass with PET-MAD, 6 runs (114 atoms): 978 to 2,525 s each on 4 vCPUs (AMD EPYC, Intel Xeon).", "r²SCAN relaxation of the glass in the DFT code, 6 runs (114 atoms): 125 to 663 s each on 16 vCPUs (AMD EPYC, Intel Xeon).", "levels of the glass in the DFT code, once with HSE06 and twice with dielectric-dependent PBE0, 6 runs (114 atoms): 268 to 544 s each on 16 vCPUs (AMD EPYC, Intel Xeon).", "melt and quench of the insulator on the channel with PET-MAD, 10 runs (291 atoms): 796 to 1,895 s each on 16 vCPUs (AMD EPYC, Intel Xeon).", "r²SCAN relaxation of the stack in the DFT code, 10 runs (381 atoms): 300 to 758 s each on 16 vCPUs (AMD EPYC)."]}